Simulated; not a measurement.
{"formula": "Ti3InN", "space_group": "Pm-3m", "property": "a calculation that gave no result", "of": {"calculation": "a search for hops corrected by DFT", "settings": {"ion": "N", "by": "vacancy", "directions": 1}}, "method": {"name": "a search for hops corrected by DFT, for the crystal as relaxed in r²SCAN", "program": "UPET 0.3.1, and the DFT code"}, "notes": ["The remaining notes are on the crystal's structure and ground state.", "A real form can lie above another if it is made at high pressure or temperature. DFT can also misrank two forms, as r²SCAN puts rutile above anatase, and hcp Co above bcc."], "caution": "The crystal's structure or ground state is in some doubt; see the notes after the results.", "structure": {"cell": {"a": 4.194}, "sites": [["Ti", "3c", 0, 0.5, 0.5], ["In", "1a", 0, 0, 0], ["N", "1b", 0.5, 0.5, 0.5]], "relaxed_in": "r²SCAN", "starting_structure": "a calculated one from the Materials Project"}, "ground_state": {"method": "r²SCAN", "program": "dft", "energy_above_hull_meV_per_atom": 28, "magnetic_order": "antiferromagnetic"}, "notes_on_the_results": {"notes": ["No barrier is given for N by vacancies, since a calculation of the supercell couldn't be completed. The search ran in the learned potential PET-OMat, in a supercell of 80 atoms that repeats every 11.9 Å, with the crystal's lattice held. The vacancy and its saddles were then relaxed again in a cell of 320 atoms (16.8 Å), whose energies are given. Energies are counted from the vacancy's lowest form. The hops are one of 4.19 Å along ⟨100⟩, with its saddle at 3.45 eV; one of 5.93 Å along ⟨110⟩, at 3.52 eV. As the potential relaxes them, without DFT, the hops that it followed to a saddle cross the crystal in all three directions at 3.45 eV. That figure doesn't count as a value. Every barrier, place, length and energy here, but the perfect crystal's, comes from structures that the learned potential relaxed and DFT didn't. In the supercell the potential has 3.69 eV for the saddle that limits its own easiest path, and on the same structures, with no atom moved, a second potential, MACE-MPA-0, has 4.10 eV.", "The remaining notes are on the crystal's structure and ground state.", "The crystal lies 28 meV per atom above another structure of this formula, one from OQMD in space group Cmcm.", "DFT often gives a metal weak moments that the real one lacks, so this one's may not be real.", "In its magnetic order, a distortion strains the crystal by up to 2.8% and shifts atoms by up to 0.02 Å, which is averaged out in the structure that is given."]}, "run_times": {"this_calculation": ["The learned potential PET-OMat, relaxations and nudged elastic bands for a vacancy's hops, then single points of the smaller cell in MACE-MPA-0 (79 atoms, at least 2 paths, minima and saddles relaxed again with 319 atoms): 31 min on 16 vCPUs (AMD EPYC).", "The learned potential PET-OMat, finite-difference Hessian to precondition DFT's steps, 2 runs (79 atoms): 39 to 43 s each on 4 vCPUs (Intel Xeon).", "r²SCAN single point, with its SCF unconverged, 2 runs (79 atoms, 4×4×4 k-mesh, spin-polarised): 57 to 61 min each on 16 vCPUs (AMD EPYC).", "r²SCAN single point, with its SCF unconverged, 2 runs (79 atoms, 4×4×4 k-mesh, spin-polarised): 65 min to 2.5 h each on 32 vCPUs (AMD EPYC).", "r²SCAN single point, 2 runs (79 atoms, 4×4×4 k-mesh, spin-polarised): 55 to 87 min each on 32 vCPUs.", "r²SCAN single point, out of memory (79 atoms, 4×4×4 k-mesh, spin-polarised): 2 s on 32 vCPUs (AMD EPYC).", "Together these used 229 vCPU-hours."]}}